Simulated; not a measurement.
{"formula": "YMgPt2Al2", "space_group": "P-3m1", "property": "orbital make-up of the electronic states", "method": {"name": "r²SCAN, with Löwdin's projections of the states", "program": "our DFT code", "known_error": "In our tests on 61 crystals, our DFT code and VASP agreed within 0.05 eV on a centre and 1 point on a share nine times in ten, but another choice of orbitals often changes a share by 10 to 60% of itself, and typically moves a centre by 0.1 eV, or by 0.3 for an early metal's d and 0.7 for a metal's p."}, "notes": ["Our DFT code projects the states on free atoms' orbitals, made orthogonal by Löwdin's method, and our own script averages over energy, so counts and shares are approximate.", "A shell's centre is the mean energy of the middle 80% of its filled states, over all its element's atoms, and its marks are the means around their 10% and 90% points. Its count includes its share of the bonds, so a formally empty shell has one too.", "Energies are from the Fermi level, and states are counted down to −12 eV, or −17 for Y 4d and Al 3p. A shell may have gaps between its marks, so its centre is a mean and needn't be a level. Weight in a distant band can pull a mark far out, and the centre too.", "Densities of states are of both spins, and are converged to about 5%, except beside narrow peaks and in dips. Those at the Fermi level are averaged over about 0.1 eV, so beside a steep edge they take in its tail.", "The rest of the states lies in shells that aren't named, such as most elements' outer s, or in no orbital, as between the atoms. Most metals' empty p shells aren't projected on, so their neighbours' counts and shares take in part of that weight.", "The d shell of Y is wide enough to take in part of the neighbours' states, so its weight in the filled states and at the Fermi level can be too high.", "These states are calculated without spin–orbit coupling, which would split Pt 5d."], "structure": {"cell": {"a": 4.378, "c": 6.598}, "sites": [["Y", "1a", 0, 0, 0], ["Mg", "1b", 0, 0, 0.5], ["Pt", "2d", "1/3", "2/3", 0.2828], ["Al", "2d", "1/3", "2/3", 0.6913]], "relaxed_in": "r²SCAN", "starting_structure": "a calculated one from the Alexandria database"}, "values": {"filled_shells": {"Y 4d": {"electrons_per_atom": 2.0, "centre_eV": -2.61, "lower_mark_eV": -5.8, "upper_mark_eV": -0.3}, "Pt 5d": {"electrons_per_atom": 9.1, "centre_eV": -3.86, "lower_mark_eV": -5.2, "upper_mark_eV": -2.5}, "Al 3p": {"electrons_per_atom": 2.5, "centre_eV": -3.36, "lower_mark_eV": -6.7, "upper_mark_eV": -0.4}}, "states_at_the_fermi_level_per_eV_per_atom": 0.46, "mean_states_per_eV_per_atom_in_ranges_from_the_fermi_level": {"−1.5 to 0 eV": 0.39, "−0.3 to 0 eV": 0.44, "0 to 0.3 eV": 0.46, "0 to 1.5 eV": 0.41}, "shares_at_the_fermi_level_percent": {"Al 3p": 41, "Y 4d": 28, "Pt 5d": 16, "the rest": 16}, "states_at_the_fermi_level_per_eV_per_atom_of_its_element": {"Y 4d": 0.76, "Pt 5d": 0.21, "Al 3p": 0.55}}, "ground_state": {"method": "r²SCAN", "program": "our DFT code", "energy_above_hull_meV_per_atom": 32, "magnetic_order": "none"}, "notes_on_the_results": {"notes": ["Within 1.5 eV of the Fermi level the density of states, per eV and atom and averaged over about 0.1 eV, is highest (0.47) at +0.70 eV. Within 1.5 eV of the Fermi level it is lowest (0.29) at +1.30 eV."]}, "run_times": {"this_property": ["Our DFT code, r²SCAN single point with density of states (6 atoms, 486 k-points, 2,890-point k-mesh for the density of states): 10 s on 16 vCPUs (AMD EPYC)."]}}